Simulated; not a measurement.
{"formula": "PbS", "space_group": "Fm-3m", "property": "the electronic and static permittivities, Born charges and optical vibrations at Γ", "method": {"name": "the dielectric response, starting from the crystal as relaxed in PBE", "program": "our DFT code", "run_in": "PBE", "as_run": ["Our DFT code calculated the response to a field and the vibrations at Γ by perturbation theory in PBE, for the relaxed crystal."], "by_quantity": ["birefringence: PBE, of the electrons alone, at long wavelengths; in size", "refractive index: PBE, of the electrons alone, at long wavelengths"], "in_general": "Perturbation theory gives the electronic permittivity and, except in most magnets, the Born charges. Where it can't take the ground state's functional, another stands in. Harmonic vibrations give the ions' part. Against measurements, r²SCAN's electronic permittivity was typically 5% off (HSE06's 2%), at worst 31% high or 66% low, and the top frequency 3%. Across 120 crystals, r²SCAN's static permittivity was typically 4% off below 20, and 21% above. Our DFT code gives the electrons' response and force constants. A repeat uses VASP. Our own scripts take slopes where runs give only forces or Berry phases, impose symmetry and sum rules, find the modes, and apply Gonze and Lee's formulas."}, "notes": ["Our DFT code calculated the response to a field and the vibrations at Γ by perturbation theory in PBE, for the relaxed crystal."], "caution": "Some of these results are doubtful; see the notes after them.", "values": {"electronic_permittivity": 15.85, "static_permittivity": null, "refractive_index": 3.981, "birefringence": 0, "lowest_optical_vibration_at_Γ_in_cm⁻¹": 42, "highest_vibration_at_Γ_without_the_longitudinal_shift_in_cm⁻¹": 42, "highest_vibration_at_Γ_with_the_longitudinal_shift_in_cm⁻¹": 204}, "structure": {"cell": {"a": 6.008}, "sites": [["Pb", "4a", 0, 0, 0], ["S", "4b", 0.5, 0.5, 0.5]], "relaxed_in": "PBE", "starting_structure": "a measured one from the Crystallography Open Database"}, "notes_on_the_results": {"notes": ["Electronic permittivity ε∞, with the ions held: 15.85. Well below the gap and above the vibrations, the mean gives a refractive index of 3.981. In PBE, whose gaps are usually too narrow, the least direct gap is only 0.49 eV, and spin–orbit coupling is left out, so the index and the figures that follow from it may be far off.", "Born charges in e, as means over directions: Pb +4.40, S −4.40.", "The static permittivity is too unsure to count as a result. It rests on a polar vibration so soft, at 42 cm⁻¹, that a small error in the forces would change it by more than a fifth. As calculated, the static permittivity would be 368.", "Optical vibrations at Γ, without the longitudinal shift, in cm⁻¹: 42* (×3). Those marked * are infrared-active. With the field that a long polar wave brings, the highest frequency in any direction is 204 cm⁻¹."], "on_the_method": {"caveats": ["In PBE, whose gaps are usually too narrow, the least direct gap is only 0.49 eV, and spin–orbit coupling is left out, so the index and the figures that follow from it may be far off.", "The static permittivity is too unsure to count as a result. It rests on a polar vibration so soft, at 42 cm⁻¹, that a small error in the forces would change it by more than a fifth."]}}, "run_times": {"this_calculation": ["Our DFT code, PBE DFPT Γ-point phonons, permittivity and Born charges with their ground state (2 atoms, 9×9×9 k-mesh, 12×12×12 non-uniform k-mesh for the field's response in a reduced basis): 38 s on 4 vCPUs (Intel Xeon).", "Our DFT code, PBE DFPT Γ-point phonons with their ground state (2 atoms, 14×14×14 k-mesh): 13 s on 4 vCPUs (Intel Xeon).", "Together these used 3.4 vCPU-minutes."]}}